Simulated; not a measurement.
{"material": "amorphous SiO₂/largely crystalline HfO₂ with an oxide layer of 75% Tc and 25% Ge", "family": "dipole layers between amorphous silica and largely crystalline hafnia", "design": {"dopant": "Ge", "codopant": "Tc", "share": 75}, "added_cations_1e14_per_cm2": {"Ge": 1.81, "Tc": 5.44}, "method": "Learned potentials made this structure. NEP89 quenched the two films, and PET-MAD relaxed them, and then, with every mass set to 25 u, melted the middle of the stack at 5000 K, held it at 3200 K for 4.5 ps, cooled it to 1400 K in 9 ps and then to 100 K, and relaxed it. r²SCAN at 500 eV (PAW, Γ point, dipole correction) then relaxed it for up to 12 steps, towards 0.12 eV/Å. Atoms tagged 0 stayed where the potentials put them, and those tagged 2 moved as one body. The undoped stacks' and crystalline oxides' values were calculated beforehand in the DFT code, with the same PAW files. A threshold shift is the vacuum step of a blank, which is the same stack with a layer of HfO₂, less this stack's. In trials with Tc alone, no chain of bonds joined the silica to the hafnia in 8 of 11 cells. The shift of such a cell is that of two separate faces with the oxide between them, and not of a bonded gate stack.", "check_against_measurements": "This method missed its check: for six elements, differences between mean shifts were 0.32 V off, where 0.25 was allowed and predicting no change gives 0.44. That supports a large change's direction, and not its size. The other quantities are unchecked. No measured shift was compared for Ge. No measured shift was compared for Tc.", "limits": "There is no silicon channel, gate metal or fixed charge, and the layer was put at the interface by hand. The potentials have no explicit long-range electrostatics. PET-MAD's energies favour large dipoles more than r²SCAN's do, so it probably exaggerates differences between layers. The slab's free faces can set its gap. The melt's height is fixed by an assumed volume for each oxide, which the added thickness mostly repeats.", "note": "This is one small glass. Its step scatters from glass to glass by 0.6 to 1.2 V, depending on the layer, so only the mean of many is a prediction. A state's shares are as the DFT code divides it among the atoms, and another division would give other shares.", "zero_of_the_shifts": "The blank only adds HfO₂ to HfO₂, which should shift nothing, yet its vacuum step lies 0.26 ± 0.05 V from that of the stack with no layer, for an unknown cause. So the zero of these shifts is unsure by about that much, and those from the blank were mostly more negative than the measured ones.", "r2SCAN": {"vacuum_step_hafnia_less_silica_eV": -2.424, "slab_gap_eV": 1.177, "highest_filled_state_shares": {"O": 0.97, "Si": 0.03, "Hf": 0.0, "Tc": 0.0, "Ge": 0.0}, "lowest_empty_state_shares": {"O": 0.47, "Si": 0.0, "Hf": 0.03, "Tc": 0.5, "Ge": 0.0}, "threshold_shift_V": 0.831, "largest_force_left_eV_per_angstrom": 0.123, "dopants": {"Ge": {"effective_coordination_number": 4.29, "oxygen_bond_angstrom": 1.792, "share_of_its_oxygens_on_Si": 0.22, "share_of_its_oxygens_on_Hf": 0.56}, "Tc": {"effective_coordination_number": 3.97, "oxygen_bond_angstrom": 1.737, "share_of_its_oxygens_on_Si": 0.0, "share_of_its_oxygens_on_Hf": 0.48}}, "Si_O_Si_bridges": 47, "oxygens_on_one_Si": 2, "O_O_bonds": 0}, "structure_from_the_learned_potentials": {"cell_angstrom": [10.5, 10.5, 31.0], "elements": "O O O Si O Si O Si O O O Si Si O Si O Si O O Si O O O Si Si O O O Si Si O Si O Si O Si O Si O Si O O Si O Si O O O O Si O O O O O O O O O O Si O Si O Si O O O O O Si O O O O O Hf O Hf Hf Hf Hf O O O O Hf O O Hf O O Hf O O Hf O O Hf O O O Hf O O O O Hf O Hf Hf O O O Hf O Hf O Hf O Hf O O Hf O O O O O O O O O O Hf Hf O Hf O Hf O O Hf O O O Tc O Tc O Ge O O O O O O O O Tc O O O Ge O Tc O Tc O O O O O O O O Tc", "tags": "000101100101110000010110110111000110101010011011010010101100001101010001111121112211212122222212221121112121221222111212111222212112112122122112111111111111111111111111111111111", "positions_angstrom": [[5.747, 2.725, 7.359], [1.735, 3.892, 5.39], [0.318, 4.396, 7.537], [6.365, 2.973, 8.806], [6.294, 5.914, 7.219], [5.094, 3.66, 11.273], [1.139, 4.014, 10.158], [0.259, 4.372, 5.91], [9.318, 0.576, 5.129], [7.789, 5.703, 11.906], [5.131, 6.697, 5.123], [9.757, 8.659, 10.961], [0.49, 5.037, 9.045], [0.562, 2.037, 11.814], [8.843, 1.992, 5.789], [10.344, 5.91, 5.506], [7.461, 5.685, 8.321], [9.013, 8.357, 5.769], [1.593, 8.544, 7.493], [6.624, 9.063, 10.746], [6.5, 4.325, 5.168], [5.701, 9.028, 9.415], [10.191, 9.966, 11.828], [5.953, 2.95, 5.77], [1.594, 7.942, 8.986], [6.143, 7.808, 11.672], [3.918, 0.04, 8.356], [9.6, 5.53, 9.805], [9.314, 5.773, 11.418], [4.258, 8.963, 8.702], [9.634, 3.344, 5.299], [9.035, 6.769, 5.971], [1.346, 0.962, 8.161], [0.776, 3.647, 11.728], [6.268, 2.718, 11.895], [6.416, 5.857, 5.59], [0.325, 8.555, 9.755], [2.049, 9.017, 6.01], [6.977, 1.697, 9.594], [10.226, 0.905, 8.192], [6.854, 6.398, 9.637], [4.352, 7.884, 7.462], [3.193, 3.701, 6.119], [1.464, 6.329, 8.922], [6.457, 6.285, 11.217], [0.735, 9.336, 5.153], [3.029, 8.39, 9.628], [5.275, 5.247, 11.598], [9.304, 1.963, 7.358], [7.027, 1.462, 11.22], [8.743, 6.346, 7.543], [9.842, 10.011, 7.465], [9.979, 4.514, 12.139], [4.4, 3.028, 5.206], [8.226, 8.889, 10.427], [3.531, 5.275, 6.6], [5.126, 3.55, 9.664], [1.73, 4.069, 12.97], [7.236, 1.981, 5.454], [2.794, 10.474, 6.118], [9.833, 9.723, 5.865], [7.792, 6.409, 5.015], [9.938, 0.99, 11.331], [8.505, 1.504, 11.85], [3.943, 6.858, 6.226], [9.819, 0.991, 9.723], [7.516, 4.09, 8.638], [9.861, 7.263, 11.789], [2.828, 7.73, 5.412], [3.059, 2.506, 7.241], [2.815, 0.906, 7.47], [6.4, 10.487, 11.495], [3.963, 5.294, 20.089], [0.646, 3.119, 20.646], [3.92, 8.07, 20.392], [10.186, 10.465, 18.652], [0.467, 5.607, 25.554], [0.871, 7.626, 15.625], [7.007, 1.844, 18.9], [2.105, 9.266, 20.491], [2.218, 8.271, 24.45], [7.466, 5.607, 25.554], [5.894, 1.938, 15.782], [1.425, 2.026, 18.221], [7.467, 6.86, 23.971], [5.834, 5.63, 21.613], [9.216, 8.27, 24.452], [5.674, 2.915, 22.397], [7.464, 4.136, 24.166], [5.713, 3.02, 24.456], [0.465, 9.386, 24.167], [9.215, 4.459, 25.982], [7.468, 0.355, 25.56], [7.464, 1.609, 23.979], [9.269, 8.132, 22.21], [0.466, 0.354, 25.561], [5.721, 9.708, 25.982], [2.216, 4.457, 25.984], [9.288, 4.225, 20.679], [0.528, 0.175, 21.264], [7.469, 9.388, 24.163], [3.253, 2.896, 20.262], [7.485, 6.83, 21.805], [2.858, 6.978, 13.852], [5.711, 1.652, 25.933], [3.55, 7.607, 16.586], [2.214, 6.9, 25.922], [0.423, 6.757, 21.792], [5.716, 6.902, 25.924], [3.965, 5.607, 25.552], [5.458, 9.502, 20.786], [3.963, 4.134, 24.164], [9.214, 9.706, 25.985], [9.218, 1.65, 25.933], [6.024, 4.85, 19.645], [5.855, 0.237, 22.384], [4.075, 9.331, 17.474], [2.214, 1.647, 25.935], [9.171, 9.318, 20.286], [5.714, 4.462, 25.978], [4.12, 1.72, 21.839], [9.33, 2.546, 22.241], [5.625, 8.0, 22.353], [2.214, 3.017, 24.459], [0.466, 6.859, 23.969], [3.966, 6.86, 23.969], [2.219, 9.705, 25.98], [9.144, 2.662, 18.625], [9.218, 6.9, 25.926], [0.387, 8.155, 20.242], [2.135, 7.979, 22.266], [0.466, 1.607, 23.977], [7.871, 5.702, 20.029], [2.196, 2.35, 22.449], [9.214, 3.019, 24.458], [4.018, 6.636, 21.776], [3.963, 1.608, 23.977], [5.719, 8.271, 24.45], [9.203, 5.503, 22.202], [3.968, 0.354, 25.56], [3.971, 9.387, 24.166], [5.646, 1.321, 20.26], [7.216, 1.642, 21.906], [0.466, 4.134, 24.167], [2.21, 5.433, 21.77], [6.006, 3.367, 18.342], [7.77, 9.388, 16.878], [6.179, 9.029, 16.302], [10.361, 1.531, 17.912], [8.869, 9.477, 15.632], [3.112, 3.136, 13.413], [2.518, 9.581, 18.608], [8.434, 8.678, 18.346], [2.143, 5.197, 15.809], [7.668, 0.586, 17.384], [7.435, 3.224, 20.467], [8.002, 7.131, 16.311], [2.007, 4.617, 18.541], [10.212, 1.426, 16.251], [2.349, 6.834, 15.45], [5.649, 6.266, 15.13], [5.498, 9.677, 18.769], [3.724, 3.015, 11.781], [0.552, 1.794, 21.966], [8.173, 0.574, 20.44], [6.741, 5.965, 16.366], [5.944, 6.063, 17.982], [2.233, 4.34, 20.142], [0.335, 5.461, 20.184], [7.429, 4.457, 16.116], [2.945, 1.65, 14.342], [3.666, 2.941, 17.096], [7.329, 8.483, 20.608], [3.828, 0.361, 16.266], [3.521, 10.457, 21.24], [4.309, 3.652, 14.582], [4.219, 2.097, 15.772]]}, "structure_after_r2SCAN": {"cell_angstrom": [10.5, 10.5, 31.0], "elements": "O O O Si O Si O Si O O O Si Si O Si O Si O O Si O O O Si Si O O O Si Si O Si O Si O Si O Si O Si O O Si O Si O O O O Si O O O O O O O O O O Si O Si O Si O O O O O Si O O O O O Hf O Hf Hf Hf Hf O O O O Hf O O Hf O O Hf O O Hf O O Hf O O O Hf O O O O Hf O Hf Hf O O O Hf O Hf O Hf O Hf O O Hf O O O O O O O O O O Hf Hf O Hf O Hf O O Hf O O O Tc O Tc O Ge O O O O O O O O Tc O O O Ge O Tc O Tc O O O O O O O O Tc", "tags": "000101100101110000010110110111000110101010011011010010101100001101010001111121112211212122222212221121112121221222111212111222212112112122122112111111111111111111111111111111111", "positions_angstrom": [[5.747, 2.725, 7.359], [1.735, 3.892, 5.39], [0.318, 4.396, 7.537], [6.368, 2.971, 8.803], [6.294, 5.914, 7.219], [5.117, 3.659, 11.275], [1.138, 4.014, 10.162], [0.259, 4.372, 5.91], [9.318, 0.576, 5.129], [7.794, 5.697, 11.889], [5.131, 6.697, 5.123], [9.76, 8.663, 10.957], [0.495, 5.037, 9.04], [0.564, 2.041, 11.834], [8.843, 1.992, 5.789], [10.344, 5.91, 5.506], [7.461, 5.685, 8.321], [9.013, 8.357, 5.769], [1.593, 8.544, 7.493], [6.624, 9.064, 10.744], [6.5, 4.325, 5.168], [5.697, 9.025, 9.42], [10.202, 9.964, 11.833], [5.953, 2.95, 5.77], [1.597, 7.943, 8.985], [6.154, 7.807, 11.675], [3.918, 0.04, 8.356], [9.601, 5.524, 9.799], [9.32, 5.777, 11.407], [4.256, 8.963, 8.699], [9.634, 3.344, 5.299], [9.035, 6.769, 5.971], [1.346, 0.962, 8.161], [0.774, 3.65, 11.727], [6.29, 2.719, 11.895], [6.416, 5.857, 5.59], [0.325, 8.557, 9.752], [2.049, 9.017, 6.01], [6.987, 1.697, 9.591], [10.226, 0.905, 8.192], [6.85, 6.399, 9.634], [4.352, 7.884, 7.462], [3.193, 3.701, 6.119], [1.467, 6.329, 8.925], [6.462, 6.286, 11.211], [0.735, 9.336, 5.153], [3.03, 8.388, 9.628], [5.281, 5.245, 11.599], [9.304, 1.963, 7.358], [7.039, 1.456, 11.213], [8.743, 6.346, 7.543], [9.842, 10.011, 7.465], [9.987, 4.526, 12.146], [4.4, 3.028, 5.206], [8.227, 8.894, 10.431], [3.531, 5.275, 6.6], [5.128, 3.535, 9.671], [1.734, 4.085, 12.967], [7.236, 1.981, 5.454], [2.794, 10.474, 6.118], [9.833, 9.723, 5.865], [7.792, 6.409, 5.015], [9.947, 0.988, 11.334], [8.512, 1.494, 11.853], [3.943, 6.858, 6.226], [9.832, 0.994, 9.729], [7.516, 4.09, 8.638], [9.862, 7.266, 11.784], [2.828, 7.73, 5.412], [3.059, 2.506, 7.241], [2.815, 0.906, 7.47], [6.398, 10.488, 11.494], [4.155, 5.885, 20.55], [0.834, 3.678, 21.052], [4.204, 8.71, 20.803], [10.418, 11.1, 19.16], [0.697, 6.199, 26.012], [1.111, 8.313, 16.181], [7.057, 2.189, 19.331], [2.341, 9.925, 20.963], [2.448, 8.864, 24.908], [7.696, 6.2, 26.012], [6.108, 2.664, 15.914], [1.565, 2.714, 18.482], [7.698, 7.452, 24.429], [6.049, 6.215, 22.054], [9.446, 8.863, 24.911], [5.882, 3.505, 22.866], [7.695, 4.728, 24.625], [5.944, 3.612, 24.915], [0.696, 9.978, 24.625], [9.445, 5.052, 26.44], [7.698, 0.948, 26.018], [7.694, 2.201, 24.437], [9.482, 8.716, 22.637], [0.697, 0.947, 26.019], [5.951, 10.3, 26.44], [2.446, 5.05, 26.442], [9.486, 4.765, 21.095], [0.783, 0.786, 21.74], [7.699, 9.981, 24.621], [3.378, 3.475, 20.678], [7.71, 7.399, 22.237], [3.141, 8.081, 14.355], [5.941, 2.244, 26.391], [3.776, 8.418, 17.143], [2.445, 7.492, 26.38], [0.658, 7.36, 22.238], [5.946, 7.495, 26.382], [4.195, 6.2, 26.011], [5.726, 10.145, 21.256], [4.193, 4.726, 24.622], [9.444, 10.299, 26.443], [9.448, 2.242, 26.391], [6.261, 5.292, 20.147], [6.17, 0.761, 22.884], [4.356, 10.148, 17.946], [2.444, 2.24, 26.393], [9.38, 9.881, 20.667], [5.944, 5.054, 26.437], [4.295, 2.335, 22.316], [9.547, 3.136, 22.69], [5.863, 8.585, 22.8], [2.444, 3.609, 24.917], [0.696, 7.451, 24.427], [4.197, 7.452, 24.427], [2.449, 10.298, 26.438], [9.292, 3.206, 19.021], [9.449, 7.493, 26.384], [0.637, 8.752, 20.696], [2.387, 8.566, 22.706], [0.696, 2.2, 24.435], [8.088, 6.227, 20.469], [2.396, 3.009, 22.903], [9.444, 3.612, 24.916], [4.254, 7.279, 22.211], [4.193, 2.201, 24.435], [5.949, 8.864, 24.908], [9.451, 6.081, 22.603], [4.199, 0.947, 26.018], [4.201, 9.98, 24.624], [5.784, 1.944, 20.871], [7.43, 2.233, 22.374], [0.696, 4.727, 24.625], [2.428, 6.034, 22.212], [6.099, 3.77, 18.861], [7.972, 9.925, 17.248], [6.327, 9.573, 16.831], [10.517, 2.123, 18.289], [8.95, 9.94, 15.909], [3.149, 3.225, 13.432], [2.841, 10.407, 19.148], [8.721, 9.273, 18.711], [2.589, 5.996, 16.065], [7.908, 1.138, 17.706], [7.641, 3.762, 20.904], [8.13, 7.66, 16.796], [2.258, 5.223, 18.949], [10.295, 1.918, 16.645], [2.646, 7.674, 15.909], [5.808, 6.582, 15.681], [5.859, 10.669, 19.218], [3.76, 2.999, 11.821], [0.772, 2.411, 22.412], [8.306, 1.105, 20.869], [6.954, 6.41, 16.893], [6.166, 6.513, 18.507], [2.445, 4.973, 20.569], [0.625, 6.009, 20.615], [7.747, 4.944, 16.719], [3.146, 1.926, 14.608], [3.918, 3.773, 17.126], [7.544, 9.02, 20.998], [4.111, 1.123, 16.723], [3.756, 11.021, 21.848], [4.32, 4.05, 14.489], [4.435, 2.77, 15.897]]}, "run_times": ["melt and quench of 2 cells with the learned potential PET-MAD, 64 runs (177 atoms): 2,318 to 9,558 s each on 4 vCPUs (AMD EPYC, Intel Xeon).", "r²SCAN relaxation, 124 runs (177 atoms): 171 to 2,116 s each on 16 vCPUs (AMD EPYC, Intel Xeon).", "HSE06 single point, 3 runs (177 atoms): 938 to 993 s each on 16 vCPUs (AMD EPYC)."]}